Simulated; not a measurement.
{"formula": "K2NaCuF6", "space_group": "Fm-3m", "property": "Raman spectrum", "method": {"name": "harmonic modes at Γ, from force constants by displacements in r²SCAN, and Raman tensors by perturbation theory in PBEsol, with Placzek's formula for a powder's areas at 532 nm and 300 K, off resonance", "program": "The DFT code, with our own scripts for the modes, their symmetries and their areas", "known_error": "In our tests on 11 magnets with a gap, ten of them with a U, half of 62 measured Raman lines were met within 1.2%, and nine in ten within 3.8%."}, "notes": ["Strongest means of largest area. Widths aren't calculated, and a narrow line may stand taller.", "At third order the DFT code takes a magnet only in a GGA without a U, whose gap is usually far too narrow, and the response may then be several times too large. So the lines' areas, the permittivity and any longitudinal frequency are unsettled, and nothing that rests on them counts as a value.", "Only a few kinds of bond are examined in naming a mode's motion, so it may also stretch others.", "The magnetic order has less symmetry than the atoms, and the modes are averaged over its domains, so any splitting that it causes is left out.", "Scattering by magnons is left out.", "The remaining notes are on the crystal's structure and ground state.", "r²SCAN can choose the wrong magnetic order, or give one to a crystal that really has none."], "caution": "Some of these results are doubtful; see the notes after them.", "values": {"lines_allowed_by_symmetry": 4, "strongest_line_cm-1": null, "strongest_line_percent_of_area": null, "strongest_line_efficiency_1e-9_per_cm_per_sr": null, "total_efficiency_1e-9_per_cm_per_sr": null, "lines": [{"frequency_cm-1": 120, "symmetry": "T2g", "area_percent_of_strongest": null, "kinetic_energy_and_motion": "K 100%"}, {"frequency_cm-1": 258, "symmetry": "T2g", "area_percent_of_strongest": null, "kinetic_energy_and_motion": "F 100%; bends CuF₆ groups"}, {"frequency_cm-1": 418, "symmetry": "Eg", "area_percent_of_strongest": null, "kinetic_energy_and_motion": "F 100%; stretches Cu–F antisymmetrically"}, {"frequency_cm-1": 530, "symmetry": "A1g", "area_percent_of_strongest": null, "kinetic_energy_and_motion": "F 100%; stretches Cu–F symmetrically"}], "optical_modes_by_where_symmetry_allows_them": {"Raman": "A1g + Eg + 2T2g", "infrared": "4T1u", "neither Raman nor infrared": "T1g + T2u"}, "mean_electronic_permittivity_in_PBEsol": null}, "structure": {"cell": {"a": 8.187}, "sites": [["K", "8c", 0.25, 0.25, 0.25], ["Na", "4a", 0, 0, 0], ["Cu", "4b", 0.5, 0.5, 0.5], ["F", "24e", 0.2695, 0, 0]], "relaxed_in": "r²SCAN", "starting_structure": "a calculated one from the Materials Project"}, "ground_state": {"method": "r²SCAN", "program": "dft", "energy_above_hull_meV_per_atom": 0, "magnetic_order": "antiferromagnetic"}, "notes_on_the_results": {"notes": ["By the unsettled areas, the line of largest area, at 258 cm⁻¹ and of symmetry T2g, has an efficiency of 424 × 10⁻⁹ per cm and steradian, and 41% of the area of all the lines. Together, they have 1030 × 10⁻⁹ per cm and steradian.", "The line at 530 cm⁻¹ is 84% as strong as the strongest, so a small error could make them change places.", "With a least direct gap of only 1.14 eV in PBEsol, the Raman strengths are rough, and in our test a gap of 1.2 eV gave ZnO the wrong strongest line. They grow fast as a gap narrows, so any error in the gap shows in them, and a laser of 2.33 eV that is near the real gap, or above it, gives other strengths, by resonance.", "A separate calculation of its harmonic spectrum, by frozen waves, found no imaginary mode at its own wavevectors.", "The remaining notes are on the crystal's structure and ground state.", "Without a U, the gap in r²SCAN of a compound with moments on an open d shell can be several times too narrow."]}, "run_times": {"this_property": ["r²SCAN finite-difference Γ-point phonons with their ground state (20 atoms, 64 k-points, spin-polarised): 62 s on 16 vCPUs (AMD EPYC).", "PBEsol single point, 2 runs (20 atoms, spin-polarised): 7 s (36 k-points) and 17 s (150 k-points) on 4 vCPUs (Intel Xeon).", "PBEsol DFPT Raman tensors and χ⁽²⁾ with their ground state (20 atoms, 48 k-points, 4×4×4 k-mesh for the field's response in a reduced basis, spin-polarised): 8.8 min on 16 vCPUs (Intel Xeon).", "PBEsol single point with band energies, 3 runs (20 atoms, 150 k-points, spin-polarised): from 8 s (bands at 36 k-points) to 25 s (bands at 65 k-points) on 16 vCPUs, summing to 44 s.", "Together these used 2.8 vCPU-hours."]}}